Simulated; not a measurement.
{"material": "amorphous Ge₄₄Sb₁₄Se₂₉Te₁₃", "nominal_atomic_percent": {"Ge": 44.0, "Sb": 14.0, "Se": 29.0, "Te": 13.0}, "how_its_cells_were_made": "A learned potential (a NEP) cooled 6 melts of about 100 atoms (starting temperature 1200 K) at 0.7 K/ps, under 0.3 GPa, and another, PET-MAD, annealed them. VASP, in r²SCAN+rVV10 without spin, then relaxed each glass's atoms and volume at 0 K. The melts were cooled under a load, which was chosen to bring six trial glasses near their measured densities. So fast a quench leaves more disorder than a real glass has, and the composition may really crystallise or unmix.", "cell": "Number 5 of 6. One cell's values scatter about the glass's.", "atoms_in_the_cell": {"Ge": 44, "Sb": 14, "Se": 29, "Te": 13}, "structure": {"method": "A learned potential's quench, last relaxed in r²SCAN+rVV10 by our DFT code.", "cubic_cell_side_angstrom": 14.137, "positions_angstrom": {"Ge": [[4.78, 4.43, 6.31], [7.09, 5.88, 0.19], [8.52, 14.13, 0.3], [8.27, 12.18, 3.84], [2.26, 11.09, 7.78], [0.73, 3.38, 11.94], [10.24, 8.64, 2.02], [7.89, 7.7, 1.71], [11.03, 6.65, 3.71], [9.86, 10.12, 10.62], [10.97, 10.36, 6.35], [12.92, 4.1, 1.67], [12.61, 3.03, 8.57], [8.87, 2.46, 3.63], [6.24, 9.63, 5.73], [2.15, 9.01, 6.4], [4.04, 4.63, 0.93], [10.37, 11.13, 12.77], [12.47, 13.92, 0.73], [12.19, 11.95, 2.19], [7.29, 11.29, 7.3], [9.25, 12.14, 6.1], [0.47, 0.32, 8.04], [2.12, 3.84, 8.94], [6.52, 4.76, 8.04], [1.19, 11.7, 13.25], [4.96, 3.08, 11.76], [1.76, 0.27, 1.8], [8.75, 4.32, 6.93], [10.22, 3.86, 8.87], [0.1, 12.12, 7.27], [11.84, 9.15, 9.28], [9.04, 2.63, 10.76], [9.79, 11.09, 2.25], [1.73, 11.71, 4.2], [5.05, 6.16, 4.61], [11.68, 1.89, 1.71], [4.47, 7.95, 6.29], [8.6, 11.66, 0.19], [9.27, 4.96, 4.58], [3.25, 12.5, 11.83], [0.27, 9.09, 11.58], [7.38, 6.39, 3.77], [11.56, 9.34, 14.05]], "Sb": [[2.96, 1.27, 8.45], [6.3, 10.65, 13.49], [3.61, 8.45, 10.89], [10.21, 0.39, 6.88], [9.4, 2.63, 0.54], [4.2, 11.08, 9.7], [13.3, 12.28, 4.66], [4.93, 13.15, 13.87], [10.1, 6.06, 12.13], [6.65, 13.67, 9.72], [7.89, 1.91, 6.13], [5.54, 9.09, 1.65], [12.8, 9.36, 4.65], [2.32, 3.06, 3.91]], "Se": [[10.83, 6.03, 9.64], [6.03, 11.21, 3.9], [2.16, 9.17, 13.11], [13.46, 10.19, 1.11], [8.14, 8.34, 5.12], [14.01, 8.18, 6.67], [12.68, 7.73, 12.62], [7.52, 10.98, 9.74], [3.07, 12.59, 5.99], [2.64, 5.23, 7.09], [2.25, 9.4, 4.04], [13.86, 11.33, 11.22], [3.21, 5.74, 3.11], [4.42, 2.31, 5.33], [1.3, 7.98, 9.75], [12.02, 11.53, 8.27], [10.21, 8.47, 7.56], [11.07, 1.5, 3.97], [2.99, 4.64, 11.1], [7.69, 4.81, 12.26], [14.07, 4.73, 9.57], [6.04, 13.34, 7.21], [0.36, 0.9, 3.54], [2.66, 12.22, 2.06], [0.51, 0.3, 13.89], [6.41, 4.16, 1.71], [3.56, 1.81, 1.9], [5.93, 2.78, 9.46], [6.79, 0.49, 12.79]], "Te": [[0.74, 4.86, 0.13], [7.21, 0.17, 2.71], [3.0, 0.98, 11.27], [13.03, 0.91, 10.04], [13.78, 2.22, 6.38], [11.33, 13.53, 12.59], [11.22, 2.94, 12.43], [5.82, 7.33, 8.5], [4.79, 7.05, 13.8], [9.47, 0.12, 9.61], [10.66, 5.45, 1.27], [8.33, 8.28, 11.69], [13.43, 5.41, 3.89]]}}, "density": {"method": "The volume that VASP's r²SCAN+rVV10 gave after the learned potential's quench.", "known_error": "It was about 4% under the measured density in 32 chalcogenide glasses and films.", "g_per_cm3": 5.2}, "thermal_conductivity": {"method": "Calculated by the harmonic theory of Allen and Feldman, in r²SCAN+rVV10 without spin, by our plane-wave PAW DFT code. That relaxed the cell's atoms again at its volume, to 0.003 eV/Å, and found its force constants by perturbation theory, at 300 eV and Γ. They were interpolated to 4×4×4 wavevectors. The long-ranged forces of the Born charges are left out in this cell, where the filled and empty levels at that k-point, which may be a defect's, lie within 0.5 eV, and the levels there are smeared by 0.05 eV. A mode's diffusivity sums its couplings to the others by the heat flux, and we gave that sum's delta function a Gaussian's standard deviation of 0.39 meV, which is four spacings of the lower half of the modes. The modes have Bose–Einstein statistics, and the structure is frozen at every temperature. Anharmonicity, the long free paths of sound waves, any electrons' heat and a film's interfaces are left out.", "known_error": "It usually reads low, and it failed its check on changes. For about 35 chalcogenide glasses and films at room temperature, it gave a median of about 0.75 of the measured value, and 0.6 to 1.15 for eight in ten. Most bulk selenides read about 0.7, as did Ge₂Sb₂Te₅, the best-measured film, while one laboratory's films and two Te-rich glasses mostly read high. It followed the changes among bulk Ge–Ga–Se glasses, but among like tellurides it did worse than assuming none. Other temperatures are unchecked, and many such glasses soften or crystallise below 600 K.", "at_300_k_w_per_m_k": 0.184, "along_x_y_and_z_at_300_k_w_per_m_k": [0.181, 0.184, 0.189], "by_temperature_w_per_m_k": {"100 K": 0.167, "150 K": 0.177, "200 K": 0.181, "250 K": 0.183, "300 K": 0.184, "400 K": 0.186, "500 K": 0.186, "600 K": 0.186}}, "run_times": ["r²SCAN+rVV10 relaxation, perturbation theory and Allen–Feldman sums in our DFT code (100 atoms): 1,144 s on 16 vCPUs (AMD EPYC)."]}